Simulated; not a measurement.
{"formula": "BaZn3Ge2", "space_group": "C2/m", "property": "orbital make-up of the electronic states", "method": {"name": "r²SCAN, with Löwdin's projections of the states", "program": "our DFT code", "known_error": "In our tests on 61 crystals, our DFT code and VASP agreed within 0.05 eV on a centre and 1 point on a share nine times in ten, but another choice of orbitals often changes a share by 10 to 60% of itself, and typically moves a centre by 0.1 eV, or by 0.3 for an early metal's d and 0.7 for a metal's p."}, "notes": ["Our DFT code projects the states on free atoms' orbitals, made orthogonal by Löwdin's method, and our own script averages over energy, so counts and shares are approximate.", "A shell's centre is the mean energy of the middle 80% of its filled states, over all its element's atoms, and its marks are the means around their 10% and 90% points. Its count includes its share of the bonds, so a formally empty shell has one too.", "In our tests against measurement (in arXiv:1505.05245 and arXiv:2007.11150), r²SCAN put the d states of Zn and Cd 1.6 to 3.2 eV too high.", "Energies are from the Fermi level, and states are counted down to −17 eV. A shell may have gaps between its marks, so its centre is a mean and needn't be a level. Weight in a distant band can pull a mark far out, and the centre too.", "Densities of states are of both spins, and are converged to about 5%, except beside narrow peaks and in dips. Those at the Fermi level are averaged over about 0.1 eV, so beside a steep edge they take in its tail.", "The rest of the states lies in shells that aren't named, such as most elements' outer s, or in no orbital, as between the atoms. Most metals' empty p shells aren't projected on, so their neighbours' counts and shares take in part of that weight.", "The empty d shell of Ba is projected on for the shares, and not for the counts.", "The d shell of Ba is wide enough to take in part of the neighbours' states, so its weight at the Fermi level can be too high.", "These states are calculated without spin–orbit coupling, which would split Ba 5p."], "values": {"filled_shells": {"Ba 5p": {"electrons_per_atom": 6.0, "centre_eV": -13.96, "lower_mark_eV": -14.2, "upper_mark_eV": -13.1}, "Zn 3d": {"electrons_per_atom": 10.0, "centre_eV": -7.86, "lower_mark_eV": -8.3, "upper_mark_eV": -7.5}, "Ge 4s": {"electrons_per_atom": 1.7, "centre_eV": -8.71, "lower_mark_eV": -10.7, "upper_mark_eV": -3.9}, "Ge 4p": {"electrons_per_atom": 4.0, "centre_eV": -2.97, "lower_mark_eV": -7.0, "upper_mark_eV": -0.9}}, "states_at_the_fermi_level_per_eV_per_atom": 0.2, "mean_states_per_eV_per_atom_in_ranges_from_the_fermi_level": {"−1.5 to 0 eV": 0.29, "−0.3 to 0 eV": 0.21, "0 to 0.3 eV": 0.18, "0 to 1.5 eV": 0.33}, "shares_at_the_fermi_level_percent": {"Ge 4p": 39, "Ba 5d": 17, "Ge 4s": 6, "Zn 3d": 2, "the rest": 36}, "states_at_the_fermi_level_per_eV_per_atom_of_its_element": {"Ba 5d": 0.2, "Zn 3d": 0.008, "Ge 4s": 0.035, "Ge 4p": 0.23}}, "structure": {"cell": {"a": 16.336, "b": 4.251, "c": 7.867, "beta": 113}, "sites": [["Ba", "4i", 0.1492, 0, 0.0665], ["Zn", "4i", 0.0417, 0, 0.3841], ["Zn", "4i", 0.321, 0, 0.5602], ["Zn", "4i", 0.4097, 0, 0.3448], ["Ge", "4i", 0.1928, 0, 0.6685], ["Ge", "4i", 0.4846, 0, 0.8166]], "relaxed_in": "r²SCAN", "starting_structure": "a calculated one from the Alexandria database"}, "ground_state": {"method": "r²SCAN", "program": "our DFT code", "energy_above_hull_meV_per_atom": 78, "magnetic_order": "none"}, "notes_on_the_results": {"notes": ["Within 1.5 eV of the Fermi level the density of states, per eV and atom and averaged over about 0.1 eV, is highest (0.49) at +1.45 eV. Within 1.5 eV of the Fermi level it is lowest (0.18) at +0.20 eV."]}, "run_times": {"this_property": ["Our DFT code, r²SCAN single point with density of states, 2 runs (12 atoms, 405 k-points, 2,304-point k-mesh for the density of states): 1.9 to 3.7 min each on 16 vCPUs (Intel Xeon).", "Of these, the runs added for the analysis of the shells (methods run: r²SCAN) used 31 vCPU-minutes.", "Of these, the runs added for the analysis of the Fermi level (methods run: r²SCAN) used 59 vCPU-minutes.", "A calculation may also rest on runs that weren't added for it."]}}